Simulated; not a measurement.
{"formula": "SnNbS2", "space_group": "P6_3/mmc", "property": "Seebeck coefficient against doping and temperature", "of": {"carriers": "electrons"}, "method": {"name": "Boltzmann equation at a constant relaxation time, on HSE06's bands with spin–orbit coupling, as our own script fitted them to its levels and r²SCAN's", "program": "The DFT code and BoltzTraP2 26.3.1", "known_error": "In our tests on five undoped semimetals at 300 K, it had the wrong sign in two, and missed the measured coefficients by 8 to 79 μV/K, while it gave another, Fe₂VAl, a false gap of about 1 eV. In later tests with the DFT code on ScAs and WSi₂, whose bands overlap by over 1 eV, it had the right signs, and missed their small coefficients by up to 7 μV/K. Our only test on a doped crystal whose bands overlap by over 0.1 eV in r²SCAN was Cu₃SbSe₄, which is really a semiconductor, and there it missed measured coefficients by up to 370 μV/K."}, "notes": ["Each mass is that of one parabolic band with as many electrons and the same conductivity or Seebeck coefficient. Those are of the electrons alone, and count the undoped crystal's own among them.", "The values without an axis are for grains of all orientations side by side.", "While one sign of carrier conducts, the coefficient depends on how the relaxation time changes with energy, and not on its length. The second set of values has scattering in proportion to the density of states, which in doped crystals missed measurements by more, nearly always falling short, and sometimes had the wrong sign. Among undoped semimetals it had the measured sign in CoSi, NbP, NbAs, TaAs and ScAs, but on r²SCAN's bands not in Fe₂VAl.", "Doping only moves the Fermi level in the static crystal's bands, which is crude at 10²¹ per cm³. Phonon drag and polarons are left out, and whether the crystal can be so doped or so heated isn't calculated."], "caution": "Some of these results are doubtful; see the notes after them.", "values": {"seebeck_coefficient_microvolt_per_K": null}, "structure": {"cell": {"a": 3.345, "c": 17.426}, "sites": [["Sn", "2a", 0, 0, 0], ["Nb", "2c", "1/3", "2/3", 0.25], ["S", "4e", 0, 0, 0.161]], "relaxed_in": "r²SCAN", "starting_structure": "a measured one from the Crystallography Open Database"}, "ground_state": {"method": "r²SCAN", "program": "dft", "energy_above_hull_meV_per_atom": 0, "magnetic_order": "none"}, "notes_on_the_results": {"notes": ["The interpolation misses further points by about 13 meV and puts a band edge 66 meV beyond every calculated level, which is more than our check allows. So the figures are only a guide, and aren't counted as this crystal's values.", "The bands are r²SCAN's, corrected by a fit to HSE06's own levels at 72 k-points. Near the edges the fit misses a point that is left out of it by about 12 meV, on average.", "The bands have an overlap of 4.16 eV, against an overlap of 3.71 eV in r²SCAN with spin–orbit coupling. A narrow gap or an overlap can change much with the method, and these results with it. HSE06 was made self-consistent on a thin k-mesh, which can widen a narrow gap by about 0.05 eV.", "Within 0.3 eV of their bottom, the conduction bands have minima at K (2 valleys). Valleys with a barrier of under 15 meV between them count as one.", "BoltzTraP2 interpolated the bands from 702 k-points that symmetry leaves distinct, and misses further points in and around the overlap by about 13 meV.", "If the real crystal has a gap, even HSE06 may leave it too narrow or closed, since the structure was relaxed without one, which can move the bonds that set it.", "The undoped crystal's own electrons and holes change the coefficient by 10 μV/K or more up to 10²¹ per cm³ at 300 K, up to 10²¹ at 600 K and up to 10²¹ at 900 K, and the second set's often at heavier doping and lower temperature too. Those values hang on the overlap, and on giving electrons and holes the same relaxation time.", "The undoped values hang on the overlap, and the coefficient above all on the assumption that electrons and holes have the same relaxation time. At 300 K the two sets disagree even in its sign, so the bands alone don't settle it.", "The highest power factor is sought among the dopings of 10¹⁷ to 10²¹ per cm³ that give the coefficient the carriers' own sign, and leave the Fermi level within 0.5 eV of the overlap. At 600 and 900 K it is still rising at one of those limits. At 300, 600 and 900 K its coefficient is under 100 μV/K in size, so the carriers' own conduction of heat would leave a poor thermoelectric."]}, "run_times": {"this_property": ["r²SCAN+SOC single point with band energies, 10 runs (8 atoms, 432 k-points): from 8 s (bands at 7 k-points) to 35 s (bands at 121 k-points) on 16 vCPUs (AMD EPYC), summing to 3.4 min.", "Gaussian-process model of a hybrid's correction to the bands, 4 runs: 1 to 2 s each on 4 vCPUs (Intel Xeon), summing to 6 s.", "HSE06+SOC single point with band energies, 3 runs (8 atoms, 27 k-points, light settings): from 5.6 min (bands at 20 k-points) to 7.8 min (bands at 26 k-points) on 16 vCPUs (AMD EPYC), summing to 20 min.", "BoltzTraP2, band interpolation and Boltzmann transport (8 atoms, 18 bands, 702 irreducible k-points): 74 s on 4 vCPUs (Intel Xeon).", "BoltzTraP2, band interpolation and search for valleys (8 atoms, 18 bands, 702 irreducible k-points): 46 s on 4 vCPUs (AMD EPYC).", "Together these used 6.4 vCPU-hours."]}}